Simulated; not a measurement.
{"formula": "HfNb(PO4)3", "space_group": "R3c", "property": "refractive index and optical absorption", "method": {"name": "r²SCAN by independent particles, moved to HSE06's gap, without excitons, local fields, phonons or spin–orbit coupling", "program": "dft", "known_error": "In our tests on 54 crystals with direct gaps over 1.2 eV, it missed the refractive index measured below the gap by 3% on average, while Abbe numbers were about a quarter too high, and absorption near the edge was often only half the measured."}, "notes": ["The onsets share the error of HSE06's gap. In our tests on 35 oxides of early transition metals to which it gave over 4 eV, HSE06's gap was always wider than the measured one, mostly an edge of absorption, by 1.0 eV on average.", "Coordinates of k are in the reciprocal axes of the conventional cell.", "The remaining notes are on the crystal's structure and ground state.", "In a wide-gap oxide of Ti, V, Nb, Ta, Mo or W, the gap in r²SCAN is typically 0 to 15% below the measured edge of absorption, by our tests."], "structure": {"cell": {"a": 8.781, "c": 22.522}, "sites": [["Hf", "6a", 0, 0, -0.0016], ["Nb", "6a", 0, 0, 0.2155], ["P", "18b", 0.0564, 0.3813, 0.2745], ["O", "18b", 0.0231, 0.1967, 0.5534], ["O", "18b", 0.0439, 0.2003, 0.2647], ["O", "18b", 0.1453, 0.4602, 0.6179], ["O", "18b", 0.1739, 0.4665, 0.3295]], "relaxed_in": "r²SCAN", "starting_structure": "a calculated one from the Materials Project"}, "values": {"refractive_index_at_long_wavelengths": 1.72, "electronic_permittivity": 2.97, "refractive_index_at_589_nm": 1.76, "refractive_index_at_589_nm_by_polarisation": {"across c": 1.76, "along c": 1.75}, "birefringence_at_long_wavelengths": 0.011, "birefringence_at_589_nm": 0.013, "abbe_number": 29, "onset_of_direct_absorption_at_1_per_μm_eV": 4.73, "onset_above_band_gap_eV": 0.04, "onset_of_direct_absorption_at_10_per_μm_eV": 4.99, "direct_absorption_at_589_nm_per_μm": 0, "efficiency_of_an_ideal_solar_cell_0.5_μm_thick_by_direct_absorption_percent": 0.0}, "ground_state": {"method": "r²SCAN", "program": "dft", "energy_above_hull_meV_per_atom": 0, "magnetic_order": "none"}, "notes_on_the_results": {"notes": ["Every transition is moved up by 1.10 eV, which makes the least direct gap 4.69 eV, as in HSE06. That is also its band gap.", "The transition across r²SCAN's least direct gap, at the zone-boundary point k = (0, 0.5, 1), is weak: its Kane energy 2|p|²/m is 0.03 eV, as a mean over polarisations (0.01 across c and 0.08 along c). The first transition at that point whose mean Kane energy is 1 eV or more lies 0.93 eV higher.", "The polarisations' onsets lie close together: their spread, from where one reaches 1 per μm to where all do, is 0.06 eV.", "Up to 12 eV, the mean ε₂, smoothed, has peaks of 4.0 at 5.5 eV, 1.6 at 7.1 eV, 2.2 at 8.1 eV and 1.9 at 9.8 eV."]}, "run_times": {"this_property": ["HSE06 single point with band energies (34 atoms, 16 k-points, bands at 3 k-points): 65 s on 16 vCPUs (AMD EPYC).", "r²SCAN single point with independent-particle optics, 2 runs (34 atoms, 50 k-points): 52 s (1 k-point for the optics, 80 empty bands) and 17 min (126 empty bands) on 4 vCPUs (AMD EPYC).", "Together these used 90 vCPU-minutes."]}}